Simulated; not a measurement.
{"formula": "KAgNiCl6", "space_group": "P312", "property": "magnetic ground state among collinear orders", "method": {"name": "r²SCAN+U+rVV10 (U = 2.4 eV on Ni)", "program": "dft", "known_error": "On oxides and halides with a U in our tests, it told rightly whether a magnet has a net moment or is an antiferromagnet in 158 of 184, missed measured ordered moments by 0.3 μB on average, and gave an order to 10 of 11 that really have none. Its competing phases and elements may have used any of our builds. Put on one zero, their energies agreed within 0.13 meV per atom in nine of ten, but about one magnetic run in fifty ended in another state."}, "notes": ["The moments are spins alone, and a site's is that within a sphere whose radius is about 0.4 of its atom's shortest bond."], "caution": "Some of these results are doubtful; see the notes after them.", "structure": {"cell": {"a": 6.324, "c": 6.812}, "sites": [["K", "1a", 0, 0, 0], ["Ag", "1d", "1/3", "2/3", 0.5], ["Ni", "1f", "2/3", "1/3", 0.5], ["Cl", "6l", 0.374, 0.0121, 0.7051]], "relaxed_in": "r²SCAN+U+rVV10 (U = 2.4 eV on Ni)", "starting_structure": "a calculated one from the Alexandria database"}, "values": {"magnetic_order": "antiferromagnetic", "kind_of_order_is_decided_in_this_method": true, "net_moment_μB_per_formula_unit": 0.0, "site_moments_μB": {"Ag": [0.61, -0.61], "Ni": [1.68, -1.68], "Cl": [0.23, -0.23]}, "list_of_orders": [{"order": "the ground state's order (spins opposed in none of the Ag–Ni pairs at 3.65 Å and all of the Ag–Ag pairs at 6.81 Å)", "energy_meV_per_magnetic_atom": -11.9}, {"order": "spins opposed in 1/3 of the Ag–Ni pairs at 3.65 Å and none of the Ag–Ag pairs at 6.81 Å", "energy_meV_per_magnetic_atom": -6.7}, {"order": "spins opposed in 1/3 of the Ag–Ni pairs at 3.65 Å and all of the Ag–Ag pairs at 6.81 Å", "energy_meV_per_magnetic_atom": -6.5}, {"order": "spins opposed in all of the Ag–Ni pairs at 3.65 Å and all of the Ag–Ag pairs at 6.81 Å", "energy_meV_per_magnetic_atom": -0.5}, {"order": "Ag opposed to Ni (spins opposed in all of the Ag–Ni pairs at 3.65 Å and none of the Ag–Ag pairs at 6.81 Å)", "energy_meV_per_magnetic_atom": 0}]}, "ground_state": {"method": "r²SCAN+U+rVV10", "program": "dft", "energy_above_hull_meV_per_atom": 80}, "notes_on_the_results": {"notes": ["By their coarse meshes of k-points, the list's energies can be several meV off.", "Spins are parallel out to 6.32 Å, and opposed in all of the Ag–Ag pairs at 6.81 Å and in all of the Ni–Ni pairs at 6.81 Å. The spins form alternating (001) layers, 6.8 Å apart.", "This is the lowest state found from nine collinear starts. The list's distances and energies, per Ag or Ni atom, are from rougher runs with fewer k-points, on the structure relaxed from parallel spins. With the full k-points, and relaxed only where that promised a gain, this state lies 12.0 meV per Ag or Ni atom below the state that parallel spins led to. Relaxing this order promised next to no gain, so its structure is the one to which the parallel start relaxed. Some spins of a parallel start turned over by themselves, so there is no relaxed parallel state to compare with. The list leaves out further states, from −2.4 up.", "The crystal has moments on Ag, which has no U, and in our tests on such compounds the gap in r²SCAN+U+rVV10 was typically a third of HSE06's."]}}